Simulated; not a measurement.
{"material": "amorphous Al₇₂Si₁₂Hf₉Ta₇ oxide", "family": "amorphous high-κ oxides", "design": {"base": "Al", "second": "Hf", "second_percent": 9, "third": "Si", "third_percent": 12, "fourth": "Ta", "fourth_percent": 7, "nitrogen": 0}, "nominal_atomic_percent": {"Al": 26.92, "Hf": 3.36, "O": 62.62, "Si": 4.49, "Ta": 2.62}, "method": "One cell of this glass, which learned potentials quenched from the melt and DFT then relaxed. One cell's values scatter about the glass's. Springs kept the hot anions from pairing. So fast a quench leaves more disorder than a real glass has, and the composition may really crystallise or unmix. VASP then calculated the cells in r²SCAN+rVV10 at one k-point, without spin. A cell counts as relaxed if no force is over 0.15 eV/Å. A learned potential proposes how the ions follow a strain or a field, and directions in which it slides are pinned. That can leave one cell's modulus a fifth too high. The moduli are Voigt's averages, an upper bound. Neighbours are counted within 1.32 times the cation's usual distance to its three nearest anions, and their means are over the cations. The mean bond length averages each kind of bond's median. The formation energy is from the elements' crystals and molecules, whose runs had their own cutoff and k-meshes, with no correction. The electrons' responses are plain r²SCAN's. The spectrum is of independent electrons on a finer mesh, with the empty bands raised by HSE06's shift. Tauc's line is fitted where α is 30,000 to 200,000 per cm, and no gap is given where it ends well below the cells' lowest transitions. The index is at 633 nm, from ε∞ in a finite field, with that spectrum's dispersion.", "check_against_measurements": {"summary": "Against measurements on dense films and bulk glasses of oxides and oxynitrides, this method's mean error, and its root-mean-square error in a change, were: density 1% low and 5% (45 cases); Young's modulus 18% low and 21% (29 cases); index 1% high and 3% (34 cases); dielectric constant κ 3% low and 37% (76 cases); Tauc gap 13% low and 23% (31 cases, and 1 with no value). Over amorphous materials of all sorts, they were 1% high and 2% for 50 bond lengths, and 1% high and 13% for 53 coordination numbers. No formation energy or thermal conductivity was compared.", "properties": {"density": {"bar": "met", "least_change_taken_as_resolved": "12%"}, "Young's modulus": {"bar": "missed, with an error in a change of 21% (23% among films), against a bar of 11% and 64% for predicting no change", "least_change_taken_as_resolved": "26%"}, "refractive index": {"bar": "missed, with an error in a change of 4.1% among films, against a bar of 3.5% and 19% for predicting no change", "least_change_taken_as_resolved": "7%"}, "dielectric constant κ": {"bar": "missed, with an error in a change of 37% (45% among films), against a bar of 15% and 90% for predicting no change", "least_change_taken_as_resolved": "57%"}, "Tauc gap": {"bar": "missed, with an error in a change of 23%, against a bar of 9% and 39% for predicting no change", "least_change_taken_as_resolved": "26%"}, "mean bond length": {"bar": "missed, with an error in a change of 2.7% among films, against a bar of 2% and 22% for predicting no change", "least_change_taken_as_resolved": "4%"}, "mean coordination number": {"bar": "missed, with an error in a change of 13% (15% among films), against a bar of 10% and 69% for predicting no change", "least_change_taken_as_resolved": "17%"}}}, "atoms_in_the_cell": {"Al": 27, "Hf": 3, "O": 62, "Si": 4, "Ta": 3}, "density_g_per_cm3": 4.083, "youngs_modulus_gpa": 112.329, "mean_coordination": 4.784, "mean_bond_length_angstrom": 1.843, "formation_energy_ev_per_atom": -3.185, "static_dielectric_constant": 9.498, "refractive_index": 1.706, "tauc_gap_ev": 5.678, "bulk_modulus_gpa": 101.474, "shear_modulus_gpa": 42.694, "electronic_dielectric_constant": 2.855, "hse06_gap_between_levels_at_gamma_ev": 5.346, "failures": [], "structure_from_the_learned_potential": {"cubic_cell_side_angstrom": 10.583, "positions_angstrom": {"Al": [[5.085, 9.962, 7.986], [1.666, 4.858, 1.719], [4.105, 8.69, 5.376], [5.585, 5.962, 4.921], [8.304, 7.38, 3.806], [0.675, 5.554, 9.835], [1.487, 9.126, 6.324], [2.954, 6.517, 7.465], [0.407, 7.975, 8.918], [5.46, 5.037, 7.525], [6.616, 7.862, 6.396], [10.322, 9.715, 3.344], [3.852, 5.028, 10.249], [4.022, 2.443, 8.565], [6.997, 9.074, 10.389], [1.612, 8.213, 1.612], [9.531, 1.605, 5.784], [0.176, 2.688, 10.575], [0.022, 0.481, 8.101], [10.121, 10.189, 0.101], [2.733, 1.05, 6.576], [3.968, 9.365, 0.047], [0.173, 6.39, 3.499], [9.582, 8.676, 5.786], [5.676, 1.082, 3.211], [8.99, 4.43, 1.695], [8.051, 10.172, 7.748]], "Hf": [[5.19, 7.46, 2.096], [3.283, 2.134, 1.208], [8.927, 7.265, 0.96]], "O": [[9.151, 6.029, 2.713], [5.274, 5.941, 0.399], [0.867, 8.906, 10.478], [2.351, 2.616, 7.992], [9.978, 6.826, 9.825], [8.301, 2.821, 5.757], [8.572, 9.25, 0.561], [3.044, 5.473, 6.007], [0.511, 9.351, 4.924], [9.228, 2.678, 0.846], [1.563, 10.581, 7.341], [6.696, 5.18, 8.761], [7.053, 6.973, 4.946], [9.88, 1.172, 4.118], [2.867, 8.045, 6.468], [3.357, 8.102, 1.145], [7.191, 7.55, 2.292], [6.643, 9.855, 8.883], [10.131, 0.268, 1.815], [8.513, 3.424, 3.063], [3.545, 0.474, 0.27], [5.319, 6.679, 6.689], [3.841, 3.784, 4.307], [8.085, 8.558, 6.92], [1.498, 2.995, 1.08], [5.586, 9.065, 0.809], [9.421, 0.054, 6.593], [0.16, 8.407, 7.244], [2.068, 2.248, 5.503], [0.345, 3.882, 9.168], [3.479, 4.372, 1.84], [8.737, 9.116, 4.137], [1.018, 4.636, 3.663], [4.173, 0.889, 7.643], [4.053, 3.219, 10.131], [1.89, 9.576, 2.789], [3.07, 10.25, 5.153], [4.059, 8.978, 8.959], [5.456, 9.243, 6.368], [4.583, 10.272, 3.117], [9.857, 7.013, 4.881], [6.069, 4.487, 5.835], [9.427, 10.026, 8.962], [7.293, 7.37, 10.081], [5.524, 5.374, 3.171], [4.597, 7.564, 4.099], [3.978, 5.466, 8.518], [2.222, 5.455, 0.085], [10.543, 4.959, 0.932], [7.865, 5.262, 0.614], [1.521, 6.615, 8.529], [10.449, 2.11, 7.301], [0.818, 4.38, 6.577], [7.255, 0.831, 2.543], [0.341, 1.107, 9.826], [1.609, 6.584, 2.426], [5.148, 2.601, 2.335], [5.707, 1.649, 4.851], [7.055, 1.03, 7.251], [10.385, 8.196, 2.249], [5.304, 3.207, 7.689], [2.71, 1.459, 3.015]], "Si": [[6.746, 5.847, 10.181], [0.885, 3.297, 7.732], [2.997, 10.546, 3.456], [4.619, 4.049, 2.946]], "Ta": [[2.124, 4.096, 5.118], [8.883, 1.675, 2.551], [6.537, 2.524, 6.232]]}}, "structure_relaxed_by_dft": {"cubic_cell_side_angstrom": 10.579, "positions_angstrom": {"Al": [[5.07, 9.943, 7.991], [1.665, 4.872, 1.727], [4.099, 8.674, 5.374], [5.605, 5.963, 4.906], [8.309, 7.389, 3.8], [0.673, 5.55, 9.837], [1.496, 9.135, 6.314], [2.941, 6.505, 7.453], [0.419, 7.953, 8.908], [5.451, 5.031, 7.514], [6.615, 7.865, 6.389], [10.338, 9.699, 3.325], [3.847, 5.037, 10.244], [4.026, 2.435, 8.575], [7.003, 9.064, 10.383], [1.61, 8.199, 1.613], [9.527, 1.622, 5.794], [0.191, 2.659, 10.566], [0.024, 0.472, 8.096], [10.114, 10.173, 0.096], [2.737, 1.061, 6.588], [3.965, 9.363, 0.05], [0.174, 6.37, 3.522], [9.577, 8.708, 5.783], [5.68, 1.072, 3.195], [8.983, 4.423, 1.702], [8.04, 10.181, 7.745]], "Hf": [[5.193, 7.462, 2.092], [3.277, 2.143, 1.209], [8.936, 7.237, 0.957]], "O": [[9.137, 6.02, 2.738], [5.267, 5.937, 0.407], [0.867, 8.885, 10.464], [2.359, 2.61, 7.982], [9.964, 6.815, 9.794], [8.306, 2.846, 5.751], [8.583, 9.223, 0.55], [3.034, 5.464, 6.001], [0.516, 9.371, 4.92], [9.253, 2.696, 0.856], [1.57, 0.004, 7.339], [6.677, 5.154, 8.765], [7.064, 6.98, 4.942], [9.883, 1.194, 4.127], [2.857, 8.031, 6.46], [3.358, 8.107, 1.159], [7.195, 7.546, 2.287], [6.631, 9.837, 8.873], [10.13, 0.264, 1.805], [8.469, 3.414, 3.051], [3.559, 0.486, 0.257], [5.326, 6.674, 6.68], [3.844, 3.758, 4.318], [8.08, 8.572, 6.906], [1.492, 3.015, 1.085], [5.587, 9.061, 0.8], [9.419, 0.057, 6.58], [0.164, 8.437, 7.253], [2.061, 2.235, 5.499], [0.366, 3.87, 9.183], [3.464, 4.368, 1.856], [8.743, 9.128, 4.121], [0.996, 4.619, 3.652], [4.176, 0.88, 7.65], [4.054, 3.232, 10.133], [1.867, 9.576, 2.78], [3.066, 10.236, 5.15], [4.046, 8.951, 8.959], [5.444, 9.239, 6.37], [4.566, 10.275, 3.102], [9.864, 7.037, 4.888], [6.071, 4.489, 5.826], [9.391, 10.065, 8.965], [7.291, 7.358, 10.078], [5.525, 5.364, 3.167], [4.604, 7.557, 4.096], [3.971, 5.469, 8.511], [2.222, 5.476, 0.096], [10.529, 5.015, 0.951], [7.86, 5.257, 0.622], [1.511, 6.588, 8.513], [10.438, 2.108, 7.316], [0.812, 4.371, 6.57], [7.252, 0.812, 2.512], [0.366, 1.087, 9.825], [1.62, 6.587, 2.461], [5.134, 2.589, 2.328], [5.737, 1.631, 4.837], [7.068, 1.052, 7.265], [10.377, 8.181, 2.23], [5.281, 3.207, 7.671], [2.683, 1.464, 3.01]], "Si": [[6.738, 5.837, 10.179], [0.888, 3.295, 7.733], [2.98, 10.546, 3.455], [4.613, 4.04, 2.952]], "Ta": [[2.117, 4.082, 5.107], [8.884, 1.664, 2.559], [6.54, 2.529, 6.226]]}}, "run_times": ["melt and quench on the learned potential PET-MAD-S 1.6 (with VASP's single points, to correct its pressure), 6 runs (99 to 102 atoms): 3,896 to 8,269 s each on 4 vCPUs (AMD EPYC, Intel Xeon).", "r²SCAN+rVV10 relaxation in VASP, 6 runs (99 to 102 atoms): 234 to 422 s each on 16 vCPUs (AMD EPYC, Intel Xeon).", "r²SCAN response to a field in VASP, 4 runs (99 to 102 atoms): 842 to 1,731 s each on 16 vCPUs (AMD EPYC, Intel Xeon).", "r²SCAN+rVV10 force constants in VASP, 4 runs (99 to 102 atoms): 622 to 831 s each on 16 vCPUs (AMD EPYC).", "r²SCAN+rVV10 elastic constants in VASP, 6 runs (99 to 102 atoms): 677 to 1,389 s each on 16 vCPUs (AMD EPYC, Intel Xeon).", "HSE06 levels in VASP, 4 runs (99 to 102 atoms): 103 to 144 s each on 16 vCPUs (AMD EPYC, Intel Xeon).", "r²SCAN optical spectrum in VASP, 4 runs (99 to 102 atoms): 473 to 544 s each on 16 vCPUs (AMD EPYC)."]}